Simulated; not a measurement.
{"formula": "RbLiOsO4", "space_group": "I-4", "property": "refractive index and optical absorption", "method": {"name": "r²SCAN by independent particles, moved to HSE06's gap, without excitons, local fields, phonons or spin–orbit coupling", "program": "dft", "known_error": "In our tests on 54 crystals with direct gaps over 1.2 eV, it missed the refractive index measured below the gap by 3% on average, while Abbe numbers were about a quarter too high, and absorption near the edge was often only half the measured."}, "notes": ["If p, d or f levels of Os form a band edge, spin–orbit coupling mixes them, which can brighten a weak or forbidden transition, though not one that parity forbids.", "The onsets share the error of HSE06's gap. In our tests on 13 compounds of Ru, Rh or Os without moments, to which it gave under 2.3 eV, HSE06's gap was always wider than the measured one, by 0.35 eV on average.", "Coordinates of k are in the reciprocal axes of the conventional cell.", "The remaining notes are on the crystal's structure and ground state.", "The gap in r²SCAN is typically 20 to 30% too narrow, by our tests."], "caution": "Some of these results are doubtful; see the notes after them.", "structure": {"cell": {"a": 5.999, "c": 7.41}, "sites": [["Rb", "2a", 0, 0, 0], ["Li", "2b", 0, 0, 0.5], ["Os", "2c", 0, 0.5, 0.25], ["O", "8g", 0.1021, 0.2414, 0.3321]], "relaxed_in": "r²SCAN", "starting_structure": "a calculated one from the Alexandria database"}, "values": {"refractive_index_at_long_wavelengths": 1.83, "electronic_permittivity": 3.34, "refractive_index_at_589_nm": 1.93, "refractive_index_at_589_nm_by_polarisation": {"across c": 2.01, "along c": 1.76}, "birefringence_at_long_wavelengths": 0.225, "birefringence_at_589_nm": 0.257, "abbe_number": null, "onset_of_direct_absorption_at_1_per_μm_eV": 2.58, "onset_above_band_gap_eV": 0.12, "onset_of_direct_absorption_at_10_per_μm_eV": 2.59, "direct_absorption_at_589_nm_per_μm": 0, "efficiency_of_an_ideal_solar_cell_0.5_μm_thick_by_direct_absorption_percent": 6.8}, "ground_state": {"method": "r²SCAN", "program": "dft", "energy_above_hull_meV_per_atom": 114, "magnetic_order": "none"}, "notes_on_the_results": {"notes": ["Every transition is moved up by 1.15 eV, which makes the least direct gap 2.58 eV, as in HSE06. The band gap in HSE06 is 2.46 eV, and without phonons nothing is absorbed between the two.", "The transition across r²SCAN's least direct gap, at a point near k = (0.25, 0.25, 0), is weak: its Kane energy 2|p|²/m is 0.03 eV, as a mean over polarisations (0.02 across c and 0.05 along c). No transition at that point up to 3.0 eV higher has a mean Kane energy of 1 eV. But absorption is strong just above that gap, so the transition across the least direct gap doesn't describe the edge.", "Up to 10 eV, the mean ε₂, smoothed by 0.1 eV, has 5 peaks, of which the lowest in energy and the most prominent are 1.0 at 3.1 eV, 5.0 at 5.4 eV, 4.1 at 6.4 eV and 3.9 at 7.4 eV.", "The mean index rises by 0.4303 from 656 to 486 nm, for an Abbe number of 2.2, which doesn't count, since the crystal absorbs at or near those wavelengths.", "Sunlight (AM1.5G) offers 6.7 mA/cm² above the band gap of 2.46 eV, of which a film 500 nm thick on a mirror, with no reflection at its front, absorbs 3.5 by direct transitions. With only the radiative loss of a perfect absorber with that gap, a film's efficiency would be 6.8%.", "Spin–orbit coupling, which is left out, narrows the least direct gap by 0.13 eV, and may move the onsets by as much."]}, "run_times": {"this_property": ["HSE06 single point with band energies (7 atoms, 5×5×5 k-mesh, bands at 6 k-points): 11 s on 16 vCPUs (Intel Xeon).", "r²SCAN single point with independent-particle optics (7 atoms, 5×5×5 k-mesh, 58 bands, k·p interpolation between the k-points): 21 s on 4 vCPUs (Intel Xeon).", "r²SCAN single point with independent-particle optics (7 atoms, 5×5×5 k-mesh, 1 k-point for the optics, 16 empty bands): 20 s on 4 vCPUs (Intel Xeon).", "Together these used 5.7 vCPU-minutes."]}}